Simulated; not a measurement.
{"formula": "InNb6Te3Se5", "space_group": "P-6", "property": "orbital make-up of the electronic states", "method": {"name": "r²SCAN, with Löwdin's projections of the states", "program": "our DFT code", "known_error": "In our tests on 61 crystals, our DFT code and VASP agreed within 0.05 eV on a centre and 1 point on a share nine times in ten, but another choice of orbitals often changes a share by 10 to 60% of itself, and typically moves a centre by 0.1 eV, or by 0.3 for an early metal's d and 0.7 for a metal's p."}, "notes": ["Our DFT code projects the states on free atoms' orbitals, made orthogonal by Löwdin's method, and our own script averages over energy, so counts and shares are approximate.", "A shell's centre is the mean energy of the middle 80% of its filled states, over all its element's atoms, and its marks are the means around their 10% and 90% points. Its count includes its share of the bonds, so a formally empty shell has one too.", "Energies are from the Fermi level, and states are counted down to −17 eV. A shell may have gaps between its marks, so its centre is a mean and needn't be a level. Weight in a distant band can pull a mark far out, and the centre too.", "Densities of states are of both spins, and are converged to about 5%, except beside narrow peaks and in dips. Those at the Fermi level are averaged over about 0.1 eV, so beside a steep edge they take in its tail.", "The rest of the states lies in shells that aren't named, such as most elements' outer s, or in no orbital, as between the atoms. Most metals' empty p shells aren't projected on, so their neighbours' counts and shares take in part of that weight.", "These states are calculated without spin–orbit coupling, which would split In 5p, Se 4p and Te 5p."], "structure": {"cell": {"a": 10.337, "c": 3.551}, "sites": [["In", "1a", 0, 0, 0], ["Nb", "3j", 0.4856, 0.1115, 0], ["Nb", "3k", 0.1022, 0.6053, 0.5], ["Te", "3k", 0.0573, 0.3149, 0.5], ["Se", "1c", "1/3", "2/3", 0], ["Se", "1f", "2/3", "1/3", 0.5], ["Se", "3j", 0.3539, 0.296, 0]], "relaxed_in": "r²SCAN", "starting_structure": "a calculated one, made by putting other elements into a structure from the Materials Project or the Crystallography Open Database and relaxing it with the learned potential PET-OMat"}, "values": {"filled_shells": {"In 5s": {"electrons_per_atom": 1.8, "centre_eV": -4.46, "lower_mark_eV": -7.0, "upper_mark_eV": -2.2}, "In 5p": {"electrons_per_atom": 1.2, "centre_eV": null, "lower_mark_eV": null, "upper_mark_eV": -1.0}, "Nb 4d": {"electrons_per_atom": 4.3, "centre_eV": -2.57, "lower_mark_eV": -7.2, "upper_mark_eV": -0.5}, "Te 5s": {"electrons_per_atom": 1.7, "centre_eV": -12.02, "lower_mark_eV": -12.5, "upper_mark_eV": -8.6}, "Te 5p": {"electrons_per_atom": 4.2, "centre_eV": -3.65, "lower_mark_eV": -5.9, "upper_mark_eV": -1.7}, "Se 4p": {"electrons_per_atom": 4.4, "centre_eV": -4.32, "lower_mark_eV": -6.2, "upper_mark_eV": -2.2}}, "states_at_the_fermi_level_per_eV_per_atom": 0.28, "mean_states_per_eV_per_atom_in_ranges_from_the_fermi_level": {"−1.5 to 0 eV": 0.56, "−0.3 to 0 eV": 0.4, "0 to 0.3 eV": 0.27, "0 to 1.5 eV": 0.46}, "shares_at_the_fermi_level_percent": {"Nb 4d": 69, "In 5p": 10, "Se 4p": 9, "Te 5p": 6, "Te 5s": 1, "In 5s": 1, "the rest": 4}, "states_at_the_fermi_level_per_eV_per_atom_of_its_element": {"In 5s": 0.028, "In 5p": 0.42, "Nb 4d": 0.48, "Te 5s": 0.016, "Te 5p": 0.078, "Se 4p": 0.079}}, "ground_state": {"method": "r²SCAN", "program": "our DFT code", "energy_above_hull_meV_per_atom": 21, "magnetic_order": "none"}, "notes_on_the_results": {"notes": ["Part of In 5p lies far down, among the s bands, which pull its lower mark down to −12.9 eV, and can pull its centre too, which comes out at −5.44 eV, so neither is given as a value.", "Within 1.5 eV of the Fermi level the density of states, per eV and atom and averaged over about 0.1 eV, is highest (0.81) at +1.20 eV. Within 1.5 eV of the Fermi level it is lowest (0.13) at +0.55 eV."]}, "run_times": {"this_property": ["Our DFT code, r²SCAN single point with density of states (15 atoms, 160 k-points, 1,216-point k-mesh for the density of states): 54 s on 16 vCPUs (AMD EPYC)."]}}